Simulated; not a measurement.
{"formula": "MgFe11O18", "space_group": "P1", "property": "Bader charges", "method": {"name": "r²SCAN+U (U = 2.5 eV on Fe), with Bader's analysis of the density", "program": "our DFT code", "known_error": "In our tests on over 100 crystals, our DFT code's and VASP's mean charges of an element differed by 0.01 e in the median, and by about 0.3 e at most, in perchlorates, where our DFT code's match a calculation with all the electrons."}, "notes": ["Sites are numbered by element in the order of the structure's list, and are given only where an element's atoms differ by 0.05 e or more.", "A Bader charge is not an oxidation state: in a salt it's usually smaller, and in an alloy it also counts how the atoms share the space.", "Our own script averages the atoms' charges, and gives any maximum of the density on a bond between two like atoms of a non-metal or metalloid to those atoms.", "The remaining notes are on the crystal's structure and ground state.", "In our tests on oxides, the gap in r²SCAN with a U missed measured ones by 0.5 eV on average, and was about as often too wide as too narrow.", "r²SCAN+U can choose the wrong magnetic order, or give one to a crystal that really has none."], "structure": {"cell": {"a": 5.435, "b": 7.393, "c": 8.757, "alpha": 113.16, "beta": 105.23, "gamma": 95.92}, "sites": [["Mg", "1a", -0.0006, -0.0001, 0.0012], ["Fe", "1a", 0.2483, 0.8765, 0.3358], ["Fe", "1a", 0.2423, 0.3733, 0.3299], ["Fe", "1a", 0.3247, 0.832, 0.6662], ["Fe", "1a", 0.3252, 0.3314, 0.6641], ["Fe", "1a", 0.5708, 0.7136, 0.9989], ["Fe", "1a", 0.5758, 0.2027, 0.0005], ["Fe", "1a", 0.6652, 0.6664, 0.3336], ["Fe", "1a", 0.6672, 0.1693, 0.3342], ["Fe", "1a", 0.9099, 0.0433, 0.6693], ["Fe", "1a", 0.9057, 0.5467, 0.6672], ["Fe", "1a", 0.9884, 0.5062, 0.0021], ["O", "1a", 0.0141, 0.837, 0.7608], ["O", "1a", 0.0173, 0.8365, 0.4604], ["O", "1a", 0.2213, 0.5384, 0.5652], ["O", "1a", 0.212, 0.5423, 0.8744], ["O", "1a", 0.2511, 0.5669, 0.23], ["O", "1a", 0.3228, 0.1439, 0.7698], ["O", "1a", 0.3514, 0.1685, 0.4352], ["O", "1a", 0.3637, 0.1756, 0.1358], ["O", "1a", 0.5525, 0.8744, 0.5366], ["O", "1a", 0.5569, 0.8735, 0.2317], ["O", "1a", 0.5794, 0.9032, 0.8973], ["O", "1a", 0.6582, 0.4783, 0.4372], ["O", "1a", 0.6859, 0.4986, 0.0988], ["O", "1a", 0.6767, 0.508, 0.796], ["O", "1a", 0.889, 0.2226, 0.9017], ["O", "1a", 0.8926, 0.2054, 0.2057], ["O", "1a", 0.9152, 0.2358, 0.5668], ["O", "1a", 0.9877, 0.7921, 0.1021]], "relaxed_in": "r²SCAN+U (U = 2.5 eV on Fe)", "starting_structure": "a calculated one from the Alexandria database"}, "values": {"mean_charges_e": {"Mg": 1.76, "Fe": 1.91, "O": -1.27}, "charges_of_unlike_sites_e": {"O1": -1.34, "O2": -1.26, "O3": -1.27, "O4": -1.23, "O5": -1.25, "O6": -1.27, "O7": -1.26, "O8": -1.32, "O9": -1.27, "O10": -1.27, "O11": -1.3, "O12": -1.26, "O13": -1.21, "O14": -1.26, "O15": -1.21, "O16": -1.31, "O17": -1.27, "O18": -1.24}, "mean_basin_volumes_Å3": {"Mg": 4.6, "Fe": 7.6, "O": 11.9}}, "ground_state": {"method": "r²SCAN+U", "program": "our DFT code", "energy_above_hull_meV_per_atom": 27, "magnetic_order": "ferrimagnetic"}, "run_times": {"this_property": ["Our DFT code, r²SCAN+U single point with Bader charges (30 atoms, 140 k-points, spin-polarised): 3.1 min on 16 vCPUs (AMD EPYC)."]}}